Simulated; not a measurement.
{"formula": "ZnSiO3", "space_group": "R-3", "property": "Seebeck coefficient against doping and temperature", "of": {"carriers": "holes"}, "method": {"name": "Boltzmann equation at a constant relaxation time, on HSE06's bands with spin–orbit coupling, as our own script fitted them to its levels and r²SCAN's", "program": "The DFT code and BoltzTraP2 26.3.1"}, "notes": ["BoltzTraP2 interpolated the bands from 385 k-points that symmetry leaves distinct, and misses further points near the edges by about 2 meV.", "Each mass is that of one parabolic band with as many holes and the same conductivity or Seebeck coefficient.", "The values without an axis are for grains of all orientations side by side.", "While one sign of carrier conducts, the coefficient depends on how the relaxation time changes with energy, and not on its length. The second set of values has scattering in proportion to the density of states, which in doped crystals missed measurements by more, nearly always falling short, and sometimes had the wrong sign.", "Doping only moves the Fermi level in the static crystal's bands, which is crude at 10²¹ per cm³. Phonon drag and polarons are left out, and whether the crystal can be so doped or so heated isn't calculated.", "The remaining notes are on the crystal's structure and ground state.", "The gap in r²SCAN is typically 20 to 30% too narrow, by our tests."], "caution": "Some of these results are doubtful; see the notes after them.", "structure": {"cell": {"a": 4.748, "c": 13.774}, "sites": [["Zn", "6c", 0, 0, 0.132], ["Si", "6c", 0, 0, 0.3397], ["O", "18f", 0.0091, 0.3816, 0.9281]], "relaxed_in": "r²SCAN", "starting_structure": "a calculated one from the Open Quantum Materials Database"}, "values": {"net_doping_per_cm3": [1e+18, 1e+19, 1e+20, 1e+21], "seebeck_coefficient_microvolt_per_K": {"300 K": [749, 551, 354, 174], "600 K": [852, 654, 456, 263], "900 K": [899, 701, 503, 306]}, "seebeck_coefficient_with_scattering_by_density_of_states_microvolt_per_K": {"300 K": [694, 495, 298, 111], "600 K": [791, 592, 395, 205], "900 K": [852, 654, 456, 263]}, "seebeck_coefficient_by_axis_microvolt_per_K": {"a": {"300 K": [744, 546, 349, 168], "600 K": [851, 653, 455, 264], "900 K": [900, 702, 504, 308]}, "c": {"300 K": [754, 556, 359, 180], "600 K": [853, 654, 457, 263], "900 K": [898, 700, 502, 305]}}, "conductivity_over_relaxation_time_1e18_per_ohm_m_s": {"300 K": [0.011, 0.11, 1.1, 9.6], "600 K": [0.0084, 0.084, 0.84, 8.1], "900 K": [0.0071, 0.071, 0.71, 7.0]}, "conductivity_over_relaxation_time_by_axis_1e18_per_ohm_m_s": {"a": {"300 K": [0.0079, 0.079, 0.78, 7.0], "600 K": [0.006, 0.06, 0.6, 5.7], "900 K": [0.0051, 0.051, 0.51, 5.0]}, "c": {"300 K": [0.016, 0.16, 1.6, 15], "600 K": [0.013, 0.13, 1.3, 13], "900 K": [0.011, 0.11, 1.1, 11]}}, "fermi_level_below_the_valence_band_top_eV": {"300 K": [-0.17, -0.11, -0.05, 0.03], "600 K": [-0.39, -0.27, -0.15, -0.03], "900 K": [-0.64, -0.46, -0.28, -0.1]}, "conductivity_mass_in_electron_masses": {"300 K": [2.6, 2.6, 2.6, 2.9], "600 K": [3.4, 3.4, 3.4, 3.5], "900 K": [3.9, 3.9, 4.0, 4.0]}, "seebeck_mass_in_electron_masses": {"300 K": [7.2, 7.2, 7.2, 7.6], "600 K": [8.0, 8.0, 8.0, 8.2], "900 K": [7.7, 7.7, 7.7, 7.7]}, "highest_power_factor_over_relaxation_time_1e10_W_per_m_K2_s": {"300 K": 29, "600 K": 56, "900 K": 65}, "doping_at_that_power_factor_per_cm3": {"300 K": 1e+21, "600 K": 1e+21, "900 K": 1e+21}, "seebeck_coefficient_at_that_power_factor_microvolt_per_K": {"300 K": 174, "600 K": 263, "900 K": 306}, "gap_of_these_bands_eV": 5.95}, "ground_state": {"method": "r²SCAN", "program": "dft", "energy_above_hull_meV_per_atom": 115, "magnetic_order": "none"}, "notes_on_the_results": {"notes": ["The bands are r²SCAN's, corrected by a fit to HSE06's own levels at 59 k-points. Near the edges the fit misses a point that is left out of it by about 5 meV, on average.", "The bands have a gap of 5.95 eV, against a gap of 4.72 eV in r²SCAN with spin–orbit coupling.", "Within 0.3 eV of their top, the valence bands have maxima at a point near k = (0.06, 0.18, 0.1) (one valley) and at a point near k = (0.63, −0.46, 0.74) (6 valleys, 0.27 eV lower). Here k is in the reciprocal axes of the conventional cell. Valleys with a barrier of under 15 meV between them count as one.", "The highest power factor is sought among the dopings of 10¹⁷ to 10²¹ per cm³ that give the coefficient the carriers' own sign, and leave the Fermi level within 0.5 eV of the gap. At 300, 600 and 900 K it is still rising at one of those limits.", "The remaining notes are on the crystal's structure and ground state.", "Another structure of this formula, a measured one (COD 2106565) in space group C2/c, lies 88 meV per atom below the crystal."], "on_the_method": {"known_error": "In our only tests with gaps over 1 eV in r²SCAN, on three oxides and TiCoSb, whose gaps reach 2.2 eV, it fell short of all 14 measured coefficients, typically by a third."}}, "run_times": {"this_property": ["r²SCAN+SOC single point with band energies, 6 runs (10 atoms, 100 k-points): from 7 s (bands at 14 k-points) to 19 s (bands at 148 k-points) on 16 vCPUs (AMD EPYC), summing to 77 s.", "Gaussian-process model of a hybrid's correction to the bands, 3 runs: 2 s each on 4 vCPUs (Intel Xeon), summing to 6 s.", "HSE06+SOC single point with band energies, 2 runs (10 atoms, 4×4×4 k-mesh, light settings): 45 s (bands at 25 k-points) and 60 s (bands at 20 k-points) on 16 vCPUs (AMD EPYC).", "BoltzTraP2, band interpolation and Boltzmann transport (10 atoms, 8 bands, 385 irreducible k-points): 9 s on 4 vCPUs (Intel Xeon).", "BoltzTraP2, band interpolation and search for valleys (10 atoms, 8 bands, 385 irreducible k-points): 6 s on 4 vCPUs (Intel Xeon).", "Together these used 50 vCPU-minutes."]}}